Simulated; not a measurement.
{"formula": "LaInSn2Br8", "space_group": "P2/m", "property": "refractive index and optical absorption", "method": {"name": "r²SCAN+rVV10 by independent particles, moved to HSE06's gap, without excitons, local fields, phonons or spin–orbit coupling", "program": "dft", "known_error": "In our tests on 54 crystals with direct gaps over 1.2 eV, it missed the refractive index measured below the gap by 3% on average, while Abbe numbers were about a quarter too high, and absorption near the edge was often only half the measured."}, "notes": ["r²SCAN+rVV10 misplaces the f levels of La, so the transitions from or to them are unreliable.", "The onsets share the error of HSE06's gap. In our tests on 31 oxides and halides of Zn, Cd, Ga, In, Ge, Sn or Sb, HSE06's gap was nearly always narrower than the measured one, by 0.55 eV on average.", "Coordinates of k are in the reciprocal axes of the conventional cell.", "The remaining notes are on the crystal's structure and ground state.", "The gap of a halide in r²SCAN+rVV10 is typically 25 to 35% too narrow, by our tests."], "caution": "Some of these results are doubtful; see the notes after them.", "values": {"refractive_index_at_long_wavelengths": 2.17, "electronic_permittivity": 4.69, "refractive_index_at_589_nm": 2.31, "refractive_index_at_589_nm_by_polarisation": {"along b": 2.3, "at 42° from c": 2.31, "at 43° from a": 2.33}, "birefringence_at_long_wavelengths": 0.026, "birefringence_at_589_nm": 0.023, "abbe_number": null, "onset_of_direct_absorption_at_1_per_μm_eV": 2.84, "onset_above_band_gap_eV": 0.41, "onset_of_direct_absorption_at_10_per_μm_eV": 3.44, "direct_absorption_at_589_nm_per_μm": 0, "efficiency_of_an_ideal_solar_cell_0.5_μm_thick_by_direct_absorption_percent": 5.3}, "structure": {"cell": {"a": 6.819, "b": 8.991, "c": 7.127, "beta": 90.87}, "sites": [["La", "1a", 0, 0, 0], ["In", "1b", 0, 0.5, 0], ["Sn", "2l", 0.5, 0.2569, 0.5], ["Br", "2m", 0.2376, 0, 0.6564], ["Br", "2n", 0.2622, 0.5, 0.6295], ["Br", "4o", 0.2616, 0.2327, 0.1498]], "relaxed_in": "r²SCAN+rVV10", "starting_structure": "a calculated one from the Alexandria database"}, "ground_state": {"method": "r²SCAN+rVV10", "program": "dft", "energy_above_hull_meV_per_atom": 92, "magnetic_order": "none"}, "notes_on_the_results": {"notes": ["Every transition is moved up by 0.41 eV, which makes the least direct gap 2.84 eV, as in HSE06. The band gap in HSE06 is 2.43 eV, and without phonons nothing is absorbed between the two.", "The transition across r²SCAN+rVV10's least direct gap, at a point near k = (0.13, 0.04, −0.08), is weak: its Kane energy 2|p|²/m is 0.31 eV, as a mean over polarisations. The first transition at that point whose mean Kane energy is 1 eV or more lies 1.18 eV higher.", "Some polarisation reaches 1 per μm at 2.84 eV, and at 3.21 eV all of them do, a spread of 0.37 eV. The first polarisation lies at 38° from a and the last along b, 90° apart.", "Up to 10 eV, the mean ε₂, smoothed by 0.1 eV, has peaks of 5.2 at 4.1 eV and 6.9 at 5.4 eV.", "The mean index rises by 0.1436 from 656 to 486 nm, for an Abbe number of 9.1, which doesn't count, since with phonons the crystal would absorb some of that light across its indirect gap.", "Sunlight (AM1.5G) offers 7.1 mA/cm² above the band gap of 2.43 eV, of which a film 500 nm thick on a mirror, with no reflection at its front, absorbs 2.7 by direct transitions. With only the radiative loss of a perfect absorber with that gap, a film's efficiency would be 5.3%. With so indirect a gap a real film also absorbs with a phonon's help, as silicon does, and could be far more efficient.", "Spin–orbit coupling, which is left out, narrows the least direct gap by 0.09 eV, and may move the onsets by as much."]}, "run_times": {"this_property": ["HSE06 single point with band energies (12 atoms, 24 k-points, bands at 7 k-points): 11 s on 16 vCPUs (AMD EPYC).", "r²SCAN+rVV10 single point with independent-particle optics (12 atoms, 36 k-points, 18-point k-mesh for the optics, 141 bands, k·p interpolation between the k-points): 98 s on 4 vCPUs (Intel Xeon).", "r²SCAN+rVV10 single point with independent-particle optics (12 atoms, 36 k-points, 1 k-point for the optics, 38 empty bands): 46 s on 4 vCPUs (Intel Xeon).", "Together these used 13 vCPU-minutes."]}}